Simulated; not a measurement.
{"formula": "TlNiCl3", "space_group": "P6_3/mmc", "property": "effective masses", "method": {"name": "r²SCAN+U without spin–orbit coupling or phonons, as the bare bands' conductivity masses, averaged over each edge's carriers at 300 K", "program": "The DFT code and BoltzTraP2 26.3.1"}, "notes": ["A carrier's mass is the harmonic mean over directions.", "The distance to the next band is the least at one k-point, among the states within 0.1 eV of the edge.", "The masses are averaged over magnetic domains.", "Spin–orbit coupling on its heavy atoms can change the masses markedly.", "The moments are held in their order, which a real crystal may have lost at 300 K. Another order, even of nearly the same energy, can halve or double a heavy mass.", "These masses can depend strongly on the U, and with the same U two codes differed by a quarter in one of our tests. Real carriers in such a crystal may hop as small polarons, which are left out.", "The remaining notes are on the crystal's structure and ground state.", "In our tests on five chlorides and bromides, the gap in r²SCAN with a U was up to 1.5 eV too narrow.", "r²SCAN+U can choose the wrong magnetic order, or give one to a crystal that really has none."], "caution": "Some of these results are doubtful; see the notes after them.", "structure": {"cell": {"a": 6.886, "c": 5.883}, "sites": [["Tl", "2c", "1/3", "2/3", 0.25], ["Ni", "2a", 0, 0, 0], ["Cl", "6h", 0.84, 0.68, 0.25]], "relaxed_in": "r²SCAN+U (U = 2.4 eV on Ni)", "starting_structure": "a calculated one from the Materials Project"}, "values": {"electron_mass_mₑ": 3.2, "electron_masses_by_direction_mₑ": {"in the ab plane": 3.8, "along c": 2.5}, "electron_density_of_states_mass_mₑ": 4.9, "effective_density_of_conduction_states_at_300_K_per_cm3": 2.7e+20, "distance_to_the_next_conduction_band_of_its_spin_eV": 0.0, "hole_mass_mₑ": 3.6, "hole_masses_by_direction_mₑ": {"in the ab plane": 3.5, "along c": 4.0}, "hole_density_of_states_mass_mₑ": 7.5, "effective_density_of_valence_states_at_300_K_per_cm3": 5.1e+20, "distance_to_the_next_valence_band_of_its_spin_eV": 0.0}, "ground_state": {"method": "r²SCAN+U", "program": "dft", "energy_above_hull_meV_per_atom": 0, "magnetic_order": "antiferromagnetic"}, "notes_on_the_results": {"notes": ["Two bands of one spin meet at the conduction bottom, to within 5 meV.", "The magnetic cell is twice as large as the crystal's primitive cell. That folds the bands, so the next band can be the same one, brought from another wavevector."], "on_the_method": {"known_error": "We have no test on magnets or on bands as narrow as its electrons' and holes', whose masses depend strongly on the functional and the U, and whose real carriers often hop as small polarons."}}, "run_times": {"this_property": ["r²SCAN+U single point with band energies, 6 runs (20 atoms, 126 k-points, spin-polarised): from 30 s (bands at 28 k-points) to 95 s (bands at 320 k-points) on 16 vCPUs (Intel Xeon), summing to 6.2 min.", "BoltzTraP2, band interpolation and Boltzmann transport (20 atoms, 24 bands, 524 irreducible k-points): 27 s on 4 vCPUs (Intel Xeon).", "Together these used 1.7 vCPU-hours."]}}